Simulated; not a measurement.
{"formula": "VCrB2", "space_group": "Amm2", "property": "Bader charges", "method": {"name": "r²SCAN, with Bader's analysis of the density", "program": "our DFT code", "known_error": "In our tests on over 100 crystals, our DFT code's and VASP's mean charges of an element differed by 0.01 e in the median, and by about 0.3 e at most, in perchlorates, where our DFT code's match a calculation with all the electrons."}, "notes": ["Sites are numbered by element in the order of the structure's list, and are given only where an element's atoms differ by 0.05 e or more.", "A Bader charge is not an oxidation state: in a salt it's usually smaller, and in an alloy it also counts how the atoms share the space.", "Our own script averages the atoms' charges, and gives any maximum of the density on a bond between two like atoms of a non-metal or metalloid to those atoms.", "Electrons between the atoms, as in an electride, count as an atom's unless the density has a maximum there.", "The remaining notes are on the crystal's structure and ground state.", "r²SCAN puts the magnetic metals Cr, Fe and Co too low in energy beside many of their compounds, so one that has been made can seem unstable, most of all where that element is among its competing phases."], "structure": {"cell": {"a": 2.926, "b": 2.971, "c": 7.891}, "sites": [["V", "2a", 0, 0, 0], ["Cr", "2b", 0.5, 0, 0.2938], ["B", "2a", 0, 0, 0.7118], ["B", "2b", 0.5, 0, 0.5847]], "relaxed_in": "r²SCAN", "starting_structure": "a calculated one from the Materials Project"}, "values": {"mean_charges_e": {"V": 1.17, "Cr": 0.74, "B": -0.95}, "charges_of_unlike_sites_e": {"B1": -0.92, "B2": -0.99}, "mean_basin_volumes_Å3": {"V": 8.4, "Cr": 9.2, "B": 8.4}}, "ground_state": {"method": "r²SCAN", "program": "our DFT code", "energy_above_hull_meV_per_atom": 1, "magnetic_order": "none"}, "run_times": {"this_property": ["Our DFT code, r²SCAN single point with Bader charges (4 atoms, 6,120 k-points): 31 s on 4 vCPUs (AMD EPYC)."]}}